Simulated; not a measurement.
{"guest": "Ta", "face": "CoAl(110)", "about": "Ta in place of Al, from the face inwards. That bears on whether it gathers at the face of a growing film of CoAl, or is buried in it. The face was cut from the crystal with a = 2.84 Å, with Al and Co outermost. It's the face that NiAl and RhAl have lowest in rev-vdW-DF2, and its surface energy is 5% above that of CoAl's own lowest, (210), at the middle of the film's range of chemical potentials. In r²SCAN+rVV10 a thinner clean slab has a lower magnetic state, which isn't used.", "method": "Plane-wave PAW DFT in VASP 6.6.1, with its usual datasets at 450 eV. rev-vdW-DF2 made the structures, from the proposals of the learned potential PET-MAD. RPBE, BEEF-vdW and r²SCAN+rVV10 are single points on those, with all lengths scaled to each one's own lattice. The face is an ideal one, in a small cell with no other defect, and energies are electronic unless they say otherwise. The slab is Al36Co36, 10.1 Å thick with its lowest 24 atoms held, in a cell of 0.68 nm² by 23.5 Å. Its k-mesh is 3×3 for structures and 4×4 shifted for energies, which are extrapolated from a Gaussian smearing of 0.2 eV, and have a dipole correction. The slab's runs have no spin, and each state was tested for a magnet from one start in rev-vdW-DF2. Against rev-vdW-DF2's, lengths are +1.3% in RPBE, +0.7% in BEEF-vdW, -0.7% in r²SCAN+rVV10. The guest is counted from solid Ta, and the atom that it replaces from solid Al, which needn't be in equilibrium with this compound.", "search": "One Al atom was replaced in each of 3 of its planes. At each site, PET-MAD relaxed 32 starts up to 1.5 Å off the site, and DFT the lowest one or two that stayed within 2.4 Å of it and left the other atoms on theirs. Any structure in which whole planes of the film had slid was set aside, even if lower, since these values are for the unfaulted film. The guest may be lower between the atoms, on top of the face, or where a neighbour has filled the site, none of which is sought here, and nor is any barrier.", "known_errors": ["Our check against measurements, mostly quoted ones, had only lone atoms in pure metals, with no halogen and only two on a lattice site. It added the interstitials' zero-point energies. For the deepest H's energy against the enthalpy of solution in the bulk, in 14 cases (H), rev-vdW-DF2 was off by a mean 0.11 eV (24% of their mean size), and by 21% in the changes between them, which met our mark. The first figure is 42% in RPBE, 52% in BEEF-vdW and 23% in r²SCAN+rVV10. For the face's state against the deepest, beside the enthalpy of segregation, in 15 cases (C, S, Si and H), rev-vdW-DF2 was off by a mean 0.29 eV (23% of their mean size), and by 56% in the changes between them, which missed our mark. The first figure is 25% in RPBE, 25% in BEEF-vdW and 30% in r²SCAN+rVV10. Those on a lattice site were off by 0.70 eV (50%) and 0.75 eV (79%), against measurements that we had marked beforehand as weak.", "In random samples, the differences between a case's states and tops moved by a mean 0.01 eV (1% of their mean size) and at most 0.10 eV, in 174 cases, with two more k-points each way in rev-vdW-DF2. Lone atoms' formation energies then moved by a mean 0.01 eV (1% of their mean size) and at most 0.14 eV, in 171 cases. The Bader charges' grid wasn't tested.", "Our DFT code, a second code with its own datasets, differed on the energies between states and tops by a mean 0.02 eV (1% of their mean size) and at most 0.14 eV, in 122 cases, and in r²SCAN+rVV10 by a mean 0.02 eV (1% of their mean size) and at most 0.15 eV, in 122 cases. It didn't repeat the formation energies.", "On lattice sites, a larger slab moved those differences in rev-vdW-DF2 by a mean 0.11 eV (13% of their mean size) and at most 0.53 eV, in 18 cases, and the formation energies by a mean 0.09 eV (5% of their mean size) and at most 0.59 eV, in 20 cases.", "Between the atoms, a larger slab moved those differences in rev-vdW-DF2 by a mean 0.08 eV (4% of their mean size) and at most 0.37 eV, in 9 cases, and the formation energies by a mean 0.05 eV (4% of their mean size) and at most 0.20 eV, in 9 cases.", "With three times the starts, on the same potential, 1 of 119 states and 1 of 15 tops were new or over 0.05 eV lower."], "sites": [{"site_under_the_outermost_atoms_Å": 0.0, "the_guest_lies": "in the site", "formation_energy_eV": {"rev-vdW-DF2": 0.59, "RPBE": 0.56, "BEEF-vdW": 0.67, "r²SCAN+rVV10": 0.65, "range": "0.11 eV, 18% of their mean size", "signs": "agree"}, "energy_over_that_at_4.1_Å_eV": {"rev-vdW-DF2": -0.06, "RPBE": -0.07, "BEEF-vdW": -0.08, "r²SCAN+rVV10": -0.25, "range": "0.19 eV, 165% of their mean size", "signs": "agree"}, "in_rev-vdW-DF2": {"move_off_the_site_Å": 0.01, "height_over_the_clean_face's_outermost_atoms_Å": -0.01, "nearest_neighbours_Å": {"Co": [2.47, 2.47, 2.48, 2.48, 2.53, 2.53], "Al": [2.88, 2.88, 2.92, 2.92]}, "bader_charge_e": 0.82, "largest_move_of_a_film_atom_Å": 0.09, "it_and_its_neighbours_Å": "Ta 0.00 0.00 -0.01; Co 1.38 2.03 -0.20; Co -1.38 -2.03 -0.20; Co -2.37 0.71 -0.20; Co 2.37 -0.71 -0.20; Co -0.47 1.34 -2.10; Co 0.47 -1.34 -2.10; Al -0.96 2.71 0.08; Al 0.96 -2.71 0.08; Al 1.90 0.67 -2.12; Al -1.90 -0.67 -2.12"}}, {"site_under_the_outermost_atoms_Å": 2.1, "the_guest_lies": "in the site", "formation_energy_eV": {"rev-vdW-DF2": 0.25, "RPBE": 0.24, "BEEF-vdW": 0.36, "r²SCAN+rVV10": 0.43, "range": "0.19 eV, 59% of their mean size", "signs": "agree"}, "energy_over_that_at_4.1_Å_eV": {"rev-vdW-DF2": -0.4, "RPBE": -0.39, "BEEF-vdW": -0.39, "r²SCAN+rVV10": -0.47, "range": "0.08 eV, 19% of their mean size", "signs": "agree"}, "in_rev-vdW-DF2": {"move_off_the_site_Å": 0.1, "height_over_the_clean_face's_outermost_atoms_Å": -2.02, "nearest_neighbours_Å": {"Co": [2.4, 2.4, 2.48, 2.48, 2.49, 2.49, 2.56, 2.56], "Al": [2.87, 2.87, 2.91, 2.91, 2.92, 2.92]}, "bader_charge_e": 0.93, "largest_move_of_a_film_atom_Å": 0.1, "it_and_its_neighbours_Å": "Ta 0.00 0.00 -2.02; Co 0.49 -1.38 -0.11; Co -0.49 1.38 -0.11; Co -1.43 -2.03 -2.12; Co 1.43 2.03 -2.12; Co -2.39 0.68 -2.12; Co 2.39 -0.68 -2.12; Co -0.48 1.35 -4.14; Co 0.48 -1.35 -4.14; Al 0.96 -2.70 -2.10; Al -0.96 2.70 -2.10; Al -1.90 -0.67 -4.12; Al 1.90 0.67 -4.12; Al 1.91 0.67 0.08; Al -1.91 -0.67 0.08"}}, {"site_under_the_outermost_atoms_Å": 4.1, "the_guest_lies": "in the site", "formation_energy_eV": {"rev-vdW-DF2": 0.65, "RPBE": 0.62, "BEEF-vdW": 0.75, "r²SCAN+rVV10": 0.9, "range": "0.28 eV, 38% of their mean size", "signs": "agree"}, "in_rev-vdW-DF2": {"move_off_the_site_Å": 0.04, "height_over_the_clean_face's_outermost_atoms_Å": -4.08, "nearest_neighbours_Å": {"Co": [2.46, 2.46, 2.48, 2.48, 2.48, 2.48, 2.5, 2.5], "Al": [2.86, 2.86, 2.87, 2.87, 2.9, 2.9]}, "bader_charge_e": 0.92, "largest_move_of_a_film_atom_Å": 0.09, "it_and_its_neighbours_Å": "Ta 0.00 0.00 -4.08; Co 0.48 -1.35 -2.08; Co -0.48 1.35 -2.08; Co 1.42 2.03 -4.11; Co -1.42 -2.03 -4.11; Co 2.39 -0.68 -4.11; Co -2.39 0.68 -4.11; Co -0.48 1.35 -6.13; Co 0.48 -1.35 -6.13; Al 1.91 0.68 -2.06; Al -1.91 -0.68 -2.06; Al 0.96 -2.70 -4.10; Al -0.96 2.70 -4.10; Al 1.91 0.67 -6.15; Al -1.91 -0.68 -6.15"}}], "run_times": ["rev-vdW-DF2 single points on a crystal at several volumes in VASP, 3 runs (1 to 2 atoms): 338 to 398 s each on 16 vCPUs (AMD EPYC).", "RPBE single points on a crystal at several volumes in VASP, 3 runs (1 to 2 atoms): 19 to 25 s each on 16 vCPUs (AMD EPYC).", "BEEF-vdW single points on a crystal at several volumes in VASP, 3 runs (1 to 2 atoms): 347 to 388 s each on 16 vCPUs (AMD EPYC).", "r²SCAN+rVV10 single points on a crystal at several volumes in VASP, 3 runs (1 to 2 atoms): 83 to 100 s each on 16 vCPUs (AMD EPYC).", "a search with the learned potential PET-MAD, 4 runs (72 atoms): 42 to 76 s each on 16 vCPUs (AMD EPYC, Intel Xeon).", "rev-vdW-DF2 relaxation of a slab in VASP, with the learned potential PET-MAD choosing the steps, 5 runs (72 atoms): 583 to 854 s each on 16 vCPUs (AMD EPYC, Intel Xeon).", "rev-vdW-DF2 single point on a slab in VASP, with Bader's charges by critic2, 4 runs (72 atoms): 623 to 774 s each on 16 vCPUs (AMD EPYC, Intel Xeon).", "RPBE, BEEF-vdW and r²SCAN+rVV10 single points on a slab in VASP, 4 runs (72 atoms): 2,322 to 3,101 s each on 16 vCPUs (AMD EPYC, Intel Xeon).", "rev-vdW-DF2 test for spin in VASP, 4 runs (72 atoms): 2,351 to 4,205 s each on 16 vCPUs (AMD EPYC, Intel Xeon)."]}